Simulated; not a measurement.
{"molecule": "Pd(hfac)", "what": "How (hexafluoroacetylacetonato)palladium ionises, takes up an electron and breaks into ions, in the gas", "formula": "C5HF6O2Pd", "ligands": {"hfac": "hexafluoroacetylacetonato"}, "about": "Each species is calculated as one molecule in vacuum, in its lowest form found. Molecules are chosen to fill series, and some have never been made.", "series": ["The ions of M(hfac), in the gas", "The ions of PdX, in the gas", "Ions by the loss of hfac from M(hfac), in the gas", "Ions by the loss of X from PdX, in the gas"], "method": {"program": "PySCF 2.15.1, with density fitting. Our own code converges most of its orbitals, by direct minimisation, moves the atoms, and does some of its sums in a faster order.", "structures": "Relaxed in ωB97X-D3(BJ) and def2-TZVP (def2-SVP on C and H past 12 atoms), with core potentials beyond Kr, and with diffuse s and p functions for an anion. Differences of its forces gave the harmonic vibrations. Hirshfeld's charges and spins rest on spherical, spin-restricted Hartree–Fock atoms in their ground configurations, with fractional fillings.", "search": "A neutral's shapes, conformers and spins were searched with the learned potential OrbMol-v2, and then with DFT. Each ion was relaxed in its likely spins, first in def2-SVP, from the neutral's structure, from forms that the potential proposed and, with up to 8 atoms, from stretched and bent ones. It's the lowest form that any start reached, even if its bonds changed. Other isomers weren't searched for, and may lie lower.", "energies": "Differences of single points on those structures, with all electrons and scalar relativity (X2C), in x2c-TZVPPall with diffuse s, p and d functions (on H, x2c-TZVPall with a diffuse s). Each electronic state is the lowest found in ωB97X-D3(BJ), and the other methods start from it. Open shells are unrestricted, and so is a singlet where that was found to lower it. The main method is ωB97M-V, whose VV10 term is added after convergence, and B2GP-PLYP is a double hybrid. Each species has the spin that is lowest in ωB97M-V, unless all three other functionals put another lower. PBE0, and r²SCAN more so, tend to spread a hole or an extra electron too widely, which makes such ions too stable. An anion counts only if it holds its electron, in ωB97M-V and at its own structure, since the energy of one that doesn't depends on the basis.", "shared_terms": "Every method's value includes the same spin–orbit shift, from two-component X2C with Boettger's screening, in a split-valence basis, with 30% exact and 70% non-collinear Slater exchange, whose spin part is scaled where a transition metal's spin would otherwise change. In tests that scaling itself lowered a state by up to 0.14 eV (2% of an ionisation energy), and which states had it isn't recorded. The shift can also miss much of a degenerate level's lowering, which matters most in small radicals of heavy metals. Adiabatic values and thresholds are for 0 K, with the same unscaled zero-point energies. Vertical ones have none. An affinity is positive where the anion lies below the neutral.", "neutrals_whose_search_was_refined_in_PBE0-D3(BJ)_in_dft": ["Pd(hfac)", "hfac"]}, "checks_against_measurements": ["On 24 measured vertical ionisation energies of transition metals' compounds (d⁰ and d¹⁰ halides and oxides, metallocenes and two carbonyls), ωB97M-V is off by a mean of 0.22 eV (2.3%), which passes the limit of 5% that was set beforehand, as do its trends. It had no case like this one, so this counts as unchecked.", "On 23 measured adiabatic ionisation energies of transition metals' compounds (small oxides, carbonyls, Cp compounds and three monofluorides), ωB97M-V is off by a mean of 0.22 eV (2.9%), which passes the limit of 5% that was set beforehand, as do its trends. It had no case like this one, so this counts as unchecked.", "On 36 measured adiabatic electron affinities of transition metals' compounds (mostly oxides and carbonyls, with only two halides), ωB97M-V is off by a mean of 0.20 eV (9.8%), which passes the limit of 12% that was set beforehand, as do its trends. It had no case like this one, so this counts as unchecked.", "On 14 measured vertical detachment energies (two thirds of them of metal halides' closed-shell anions), ωB97M-V is off by a mean of 0.13 eV (2.7%), but that is too few to judge. It gave no value for 1 more. Its mean signed error is -2.0%, and its largest is 0.22 eV. Its differences between related molecules are 17% off, and 5 of the 5 that are clearly not zero have the right sign. The other methods' mean errors are PBE0-D3(BJ) 11.1% on 14, r²SCAN-D4 15.0% on 14, B2GP-PLYP-D3(BJ) 5.4% on 14, CCSD(T) 1.2% on 14.", "On 16 measured thresholds of dissociative ionisation (of halomethanes, three hydrides and three carbonyls), ωB97M-V is off by a mean of 0.25 eV (2.1%), which passes the limit of 3% that was set beforehand, as do its trends. It had no case like this one, so this counts as unchecked.", "Vertical affinities and the other thresholds have no check of their own."], "check_of_the_search": "120 of these molecules, of up to 25 atoms, were drawn at random and calculated again from other starts, with twice the search. Of 63 main-group ones, 59 kept their ionisation energies and adiabatic affinity within 0.05 eV (about 0.5% of an ionisation energy), and in 1 a value changed by over 0.2 eV or only one search found the ion. Of 57 with a transition metal, 54 kept their ionisation energies and adiabatic affinity within 0.05 eV (about 0.5% of an ionisation energy), and in none a value changed by over 0.2 eV or only one search found the ion.", "check_in_a_second_code": "Psi4 1.11 repeated ωB97M-V's single points for 56 small molecules drawn at random, from its own first guess and with no search for the electronic state. Of 99 adiabatic ionisation energies and affinities, 88 agree within 0.02 eV (about 0.2% of an ionisation energy, or 1% of an affinity), and 9 differ by over 0.1 eV. In 8 of those Psi4's total energies are the higher, as they would be if it stopped in a higher state. The median difference is 0.3 meV. ", "doubts": ["Some of these results are doubtful; see the notes after them."], "ionisation": {"vertical_ionisation_energy": {"eV": {"ωB97M-V": 9.36, "PBE0-D3(BJ)": 9.13, "r²SCAN-D4": 8.75, "B2GP-PLYP-D3(BJ)": 9.47}, "agreement": "They agree on its sign, and span 0.72 eV (8% of ωB97M-V's).", "of_which_eV": {"spin–orbit": -0.04}}, "adiabatic_ionisation_energy": {"eV": {"ωB97M-V": 8.9, "PBE0-D3(BJ)": 8.69, "r²SCAN-D4": 8.4, "B2GP-PLYP-D3(BJ)": 8.83}, "agreement": "They agree on its sign, and span 0.50 eV (6% of ωB97M-V's).", "of_which_eV": {"zero-point": 0.02, "spin–orbit": -0.01}}, "the_ion's_relaxation_from_the_neutral's_structure_in_ωB97M-V_eV": -0.51, "the_orbital_that_is_emptied_in_ωB97M-V": {"percent_on": {"Pd 4d": 60, "O 2p": 31}, "rms_radius_Å": 1.6, "note": "One of the two states is a broken-symmetry singlet, which can make this orbital too local.", "without_that_electron_it_is_a": "singlet"}}, "attachment": {"vertical_electron_affinity": {"eV": {"ωB97M-V": 1.41, "PBE0-D3(BJ)": 1.41, "r²SCAN-D4": 1.51, "B2GP-PLYP-D3(BJ)": 1.72}, "agreement": "They agree on its sign, and span 0.31 eV (22% of ωB97M-V's).", "of_which_eV": {"spin–orbit": -0.01}}, "adiabatic_electron_affinity": {"eV": {"ωB97M-V": 1.8, "PBE0-D3(BJ)": 1.72, "r²SCAN-D4": 1.7, "B2GP-PLYP-D3(BJ)": 1.93}, "agreement": "They agree on its sign, and span 0.23 eV (13% of ωB97M-V's).", "of_which_eV": {"zero-point": 0.06, "spin–orbit": -0.02}}, "anion's_vertical_detachment_energy": {"eV": {"ωB97M-V": 2.56, "PBE0-D3(BJ)": 2.56, "r²SCAN-D4": 2.6, "B2GP-PLYP-D3(BJ)": 2.77}, "agreement": "They agree on its sign, and span 0.21 eV (8% of ωB97M-V's).", "of_which_eV": {"spin–orbit": -0.06}}, "the_ion's_relaxation_from_the_neutral's_structure_in_ωB97M-V_eV": -0.34, "the_extra_electron's_orbital_in_the_relaxed_anion_in_ωB97M-V": {"percent_on": {"Pd 4d": 86, "O 2p": 6, "C 2p": 4}, "rms_radius_Å": 1.4, "without_that_electron_it_is_a": "doublet"}}, "breaking": {"a_threshold_is": "The least energy that an electron has to bring, for two parts at rest in their lowest forms. An ion can appear later than that, since no barrier or rate of breaking is calculated, and attachment happens only at the molecule's resonances, which aren't calculated either. A negative threshold means that the step gives out energy. To break a bond into neutrals or an ion pair, an electron usually has to excite the molecule first, which can take several eV more than the energy given. Only the breaks that are listed were calculated, and another, such as one within a ligand or the loss of H2 or HX, may need less.", "breaks": [{"parts": [{"species": "Pd", "name": "palladium atom", "spins": {"Pd": "singlet", "Pd⁺": "doublet", "Pd⁻": "doublet"}, "in_ωB97M-V_eV": {"adiabatic ionisation energy": 8.28, "adiabatic electron affinity": 0.2}}, {"species": "hfac", "name": "the neutral radical of the hexafluoroacetylacetonato ligand", "spins": {"hfac": "doublet", "hfac⁺": "singlet", "hfac⁻": "singlet"}, "in_ωB97M-V_eV": {"adiabatic ionisation energy, to hfac⁺ (rearranged)": 9.98, "adiabatic electron affinity": 4.0}, "notes": ["hfac⁺ has 1 new C–O contact at a bonding distance (1.57 Å).", "In the search's def2-SVP, the lowest form with the neutral's bonds is a triplet 0.9 eV higher, which may not be a minimum.", "In ωB97M-V the form found of hfac⁺ lies 0.07 eV above CF3C(O)CHCO and CF3⁺, so it's at best metastable, and a loose complex of those would be lower."]}], "thresholds": [{"bond dissociation energy at 0 K": "Pd(hfac) → Pd + hfac", "eV": {"ωB97M-V": 2.79, "PBE0-D3(BJ)": 3.03, "r²SCAN-D4": 3.4, "B2GP-PLYP-D3(BJ)": 3.1}, "agreement": "They agree on its sign, and span 0.61 eV (22% of ωB97M-V's).", "of_which_eV": {"zero-point": -0.09, "spin–orbit": 0.03}}, {"dissociative ionisation": "e⁻ + Pd(hfac) → Pd⁺ + hfac + 2 e⁻", "eV": {"ωB97M-V": 11.07, "PBE0-D3(BJ)": 11.31, "r²SCAN-D4": 11.73, "B2GP-PLYP-D3(BJ)": 11.41}, "agreement": "They agree on its sign, and span 0.66 eV (6% of ωB97M-V's).", "of_which_eV": {"zero-point": -0.09, "spin–orbit": -0.12}, "dissociation_energy_of_Pd(hfac)⁺_into_these_in_ωB97M-V_eV": 2.17}, {"dissociative ionisation": "e⁻ + Pd(hfac) → Pd + hfac⁺ (rearranged) + 2 e⁻", "eV": {"ωB97M-V": 12.77, "PBE0-D3(BJ)": 13.07, "r²SCAN-D4": 13.47, "B2GP-PLYP-D3(BJ)": 13.06}, "agreement": "They agree on its sign, and span 0.70 eV (5% of ωB97M-V's).", "of_which_eV": {"zero-point": -0.06, "spin–orbit": 0.03}, "dissociation_energy_of_Pd(hfac)⁺_into_these_in_ωB97M-V_eV": 3.87}, {"dissociative attachment": "e⁻ + Pd(hfac) → Pd⁻ + hfac", "eV": {"ωB97M-V": 2.59, "PBE0-D3(BJ)": 2.45, "r²SCAN-D4": 2.63, "B2GP-PLYP-D3(BJ)": 2.65}, "agreement": "They agree on its sign, and span 0.20 eV (8% of ωB97M-V's).", "of_which_eV": {"zero-point": -0.09, "spin–orbit": 0.03}, "dissociation_energy_of_Pd(hfac)⁻_into_these_in_ωB97M-V_eV": 4.38}, {"dissociative attachment": "e⁻ + Pd(hfac) → Pd + hfac⁻", "eV": {"ωB97M-V": -1.22, "PBE0-D3(BJ)": -0.96, "r²SCAN-D4": -0.61, "B2GP-PLYP-D3(BJ)": -1.08}, "agreement": "They agree on its sign, and span 0.61 eV (50% of ωB97M-V's).", "of_which_eV": {"zero-point": -0.08, "spin–orbit": 0.03}, "dissociation_energy_of_Pd(hfac)⁻_into_these_in_ωB97M-V_eV": 0.58}, {"ion pair": "e⁻ + Pd(hfac) → Pd⁺ + hfac⁻ + e⁻", "eV": {"ωB97M-V": 7.07, "PBE0-D3(BJ)": 7.32, "r²SCAN-D4": 7.71, "B2GP-PLYP-D3(BJ)": 7.24}, "agreement": "They agree on its sign, and span 0.64 eV (9% of ωB97M-V's).", "of_which_eV": {"zero-point": -0.08, "spin–orbit": -0.12}}]}], "notes": ["In ωB97M-V the lowest dissociative ionisation here is e⁻ + Pd(hfac) → Pd⁺ + hfac + 2 e⁻, at 11.07 eV. It's the lowest in the other methods too.", "In ωB97M-V the lowest dissociative attachment here is e⁻ + Pd(hfac) → Pd + hfac⁻, at -1.22 eV. It's the lowest in the other methods too."]}, "structures": [{"species": "Pd(hfac)", "spin": "doublet", "⟨S²⟩_in_ωB97M-V": 0.75, "in_ωB97X-D3(BJ)": {"parts": [{"part": "Pd", "count": 1, "Hirshfeld_charge_e": 0.53, "Hirshfeld_spin": 0.84}, {"part": "hfac", "count": 1, "distances_Å": {"Pd–O": [2.085, 2.085]}, "Hirshfeld_charge_e": -0.53, "Hirshfeld_spin": 0.16}], "angles_degrees": {"O–Pd–O": [94]}, "zero_point_energy_eV": 1.839, "atoms_Å": "Pd 0.000 0.000 0.000; F 1.993 -0.024 4.315; C 1.780 1.186 3.774; F 2.951 1.650 3.313; F 1.371 2.007 4.755; C 0.761 1.068 2.613; O 1.183 0.337 1.683; C -0.458 1.756 2.738; C -1.498 1.755 1.795; C -2.768 2.582 2.119; F -3.846 1.784 2.123; F -2.707 3.197 3.311; F -2.950 3.525 1.181; O -1.580 1.177 0.683; H -0.609 2.338 3.644"}}, {"species": "Pd(hfac)⁺", "spin": "singlet", "spins_relaxed": ["singlet", "triplet", "quintet"], "electronic_energies_of_other_low_spins_over_this_one_eV": {"triplet": {"ωB97M-V": 0.17, "PBE0-D3(BJ)": 0.4, "r²SCAN-D4": 0.63, "B2GP-PLYP-D3(BJ)": 0.42}}, "starts_relaxed": {"by the learned potential": 32, "by DFT": 6}, "in_ωB97X-D3(BJ)": {"parts": [{"part": "Pd", "count": 1, "Hirshfeld_charge_e": 0.9}, {"part": "hfac", "count": 1, "distances_Å": {"Pd–O": [1.904, 1.904]}, "Hirshfeld_charge_e": 0.1}], "angles_degrees": {"O–Pd–O": [96]}, "zero_point_energy_eV": 1.856, "atoms_Å": "Pd 0.000 0.000 0.000; F 2.140 -0.118 3.999; C 1.876 1.117 3.582; F 2.967 1.653 3.042; F 1.479 1.858 4.611; C 0.765 1.051 2.492; O 1.110 0.306 1.516; C -0.425 1.760 2.648; C -1.435 1.730 1.689; C -2.749 2.540 1.897; F -3.777 1.697 1.886; F -2.718 3.190 3.056; F -2.872 3.413 0.901; O -1.446 1.092 0.584; H -0.569 2.356 3.548"}}, {"species": "Pd(hfac)⁻", "spin": "singlet", "spins_relaxed": ["singlet", "triplet"], "electronic_energies_of_other_low_spins_over_this_one_eV": {"triplet": {"ωB97M-V": 0.55, "PBE0-D3(BJ)": 0.37, "r²SCAN-D4": 0.23, "B2GP-PLYP-D3(BJ)": 0.74}}, "starts_relaxed": {"by the learned potential": 28, "by DFT": 6}, "in_ωB97X-D3(BJ)": {"parts": [{"part": "Pd", "count": 1, "Hirshfeld_charge_e": 0.0}, {"part": "hfac", "count": 1, "distances_Å": {"Pd–O": [2.401, 2.414]}, "Hirshfeld_charge_e": -1.0}], "angles_degrees": {"O–Pd–O": [76]}, "zero_point_energy_eV": 1.779, "atoms_Å": "Pd 0.000 0.000 0.000; F 0.765 -1.646 4.822; C 1.521 -0.832 4.049; F 2.250 -0.070 4.900; F 2.399 -1.623 3.393; C 0.636 -0.030 3.053; O -0.017 -0.749 2.282; C 0.701 1.378 3.138; C 0.063 2.222 2.202; C 0.377 3.742 2.309; F -0.757 4.476 2.329; F 1.080 4.096 3.412; F 1.097 4.162 1.244; O -0.695 1.935 1.264; H 1.343 1.826 3.893"}}], "notes_on_the_results": {"doubts": ["In ωB97M-V, Pd(hfac)⁺ at the neutral's structure is a mixture of spins (⟨S²⟩ is 0.31, against 0.00 for a pure singlet), and no energy is corrected for that."]}, "run_times": ["ωB97X-D3(BJ) relaxations of a neutral species, with its vibrations, and its single points in four functionals and with spin–orbit coupling, and its ions at that structure, its Hartree–Fock orbitals and its dipole in small fields, in PySCF, 2 runs (14 to 15 atoms): 1,378 to 2,769 s each on 16 vCPUs (AMD EPYC, Intel Xeon).", "search over the ions' shapes, conformers and spins, with the learned potential OrbMol-v2, 2 runs (14 to 15 atoms): 68 to 116 s each on 4 vCPUs (AMD EPYC).", "ωB97X-D3(BJ) relaxations of a cation, with its vibrations, and its single points in four functionals and with spin–orbit coupling, in PySCF, 2 runs (14 to 15 atoms): 1,197 to 1,527 s each on 16 vCPUs (AMD EPYC).", "ωB97X-D3(BJ) relaxations of an anion, with its vibrations, and its single points in four functionals and with spin–orbit coupling, in PySCF, 2 runs (14 to 15 atoms): 806 to 2,457 s each on 16 vCPUs (AMD EPYC, Intel Xeon).", "ωB97X-D3(BJ) relaxations of a neutral species, with its vibrations, and its single points in four functionals and with spin–orbit coupling, and its ions at that structure, its Hartree–Fock orbitals and its dipole in small fields, in PySCF (1 atoms): 61 s on 4 vCPUs (AMD EPYC).", "ωB97X-D3(BJ) relaxations of a cation, with its vibrations, and its single points in four functionals and with spin–orbit coupling, in PySCF (1 atoms): 54 s on 4 vCPUs (AMD EPYC).", "ωB97X-D3(BJ) relaxations of an anion, with its vibrations, and its single points in four functionals and with spin–orbit coupling, in PySCF (1 atoms): 40 s on 4 vCPUs (AMD EPYC).", "a repeat of two charges' ωB97M-V single points, for the orbital between them, in PySCF (15 atoms): 702 s on 16 vCPUs (AMD EPYC)."]}